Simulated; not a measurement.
{"material": "amorphous Si₅₉Sr₃₃Ca₈ oxide", "nominal_atomic_percent": {"Ca": 3.09, "O": 61.39, "Si": 22.78, "Sr": 12.74}, "how_its_cells_were_made": "The learned potential PET-MAD-S 1.6 cooled 6 melts of about 101 atoms (starting temperature 3700 to 4200 K) at 82 to 92 K/ps, with its pressure corrected to DFT's, to 45% of their starting temperature, and then to 300 K in a few ps. VASP, in r²SCAN+rVV10 without spin, then relaxed each glass's atoms and volume at 0 K. Springs kept the hot anions from pairing. So fast a quench leaves more disorder than a real glass has, and the composition may really crystallise or unmix.", "cell": "Number 3 of 6. One cell's values scatter about the glass's.", "atoms_in_the_cell": {"Ca": 3, "O": 62, "Si": 23, "Sr": 13}, "structure": {"method": "A learned potential's quench, last relaxed in r²SCAN+rVV10 by our DFT code.", "cubic_cell_side_angstrom": 11.272, "positions_angstrom": {"Ca": [[2.35, 11.04, 1.53], [10.34, 10.17, 6.7], [2.28, 6.61, 5.69]], "O": [[8.11, 0.78, 9.43], [10.01, 4.61, 7.8], [9.47, 8.1, 6.26], [4.48, 3.26, 7.83], [9.38, 7.1, 3.79], [7.11, 0.44, 0.63], [0.7, 7.27, 2.61], [2.91, 1.57, 6.46], [3.28, 5.12, 10.21], [5.33, 0.17, 2.65], [6.75, 7.03, 3.67], [10.42, 5.82, 0.7], [10.38, 1.34, 8.22], [8.32, 7.23, 1.47], [6.38, 3.48, 10.43], [2.92, 5.94, 3.47], [6.09, 9.35, 1.29], [5.27, 4.99, 5.85], [1.13, 10.98, 6.97], [7.82, 10.93, 4.33], [1.6, 0.52, 4.45], [1.34, 4.89, 1.75], [2.76, 4.47, 6.27], [3.3, 1.87, 2.2], [8.47, 2.32, 4.55], [11.04, 9.78, 2.12], [3.82, 7.7, 10.0], [5.78, 6.07, 10.26], [8.08, 2.82, 7.75], [10.61, 3.25, 1.12], [8.14, 5.23, 11.0], [0.81, 4.31, 10.53], [9.49, 1.14, 0.5], [11.27, 6.31, 5.5], [0.05, 8.8, 4.55], [10.28, 0.45, 4.97], [2.86, 7.13, 1.1], [10.3, 9.4, 8.83], [8.89, 10.0, 11.0], [4.21, 7.85, 5.22], [8.23, 4.92, 2.8], [7.43, 5.22, 8.47], [0.9, 1.11, 0.27], [4.39, 5.93, 7.99], [9.33, 7.49, 10.27], [1.41, 5.41, 8.24], [3.45, 10.38, 5.67], [8.12, 4.94, 5.99], [2.6, 1.86, 9.06], [4.84, 0.65, 8.09], [8.36, 0.52, 6.7], [7.57, 8.99, 8.92], [1.32, 6.93, 10.33], [5.74, 2.8, 2.07], [0.39, 2.77, 4.88], [4.84, 2.04, 4.42], [4.53, 0.04, 0.14], [2.3, 9.3, 2.98], [2.51, 8.34, 7.16], [5.21, 9.18, 7.13], [11.08, 1.34, 2.68], [2.13, 9.46, 11.02]], "Si": [[0.74, 8.89, 3.01], [8.66, 0.82, 5.04], [8.96, 9.0, 9.64], [3.79, 8.88, 6.39], [10.95, 1.62, 1.1], [4.21, 4.61, 6.95], [5.71, 10.89, 1.15], [2.24, 0.15, 5.93], [2.47, 7.93, 10.97], [0.19, 1.3, 4.25], [8.07, 6.51, 2.97], [4.34, 6.21, 9.58], [0.15, 4.58, 0.7], [1.71, 5.43, 9.76], [8.46, 4.39, 7.46], [8.8, 1.41, 8.06], [10.35, 7.56, 5.04], [1.97, 6.34, 2.27], [6.89, 4.9, 9.97], [4.79, 1.73, 2.84], [8.4, 0.26, 10.93], [9.04, 6.49, 0.22], [3.73, 1.78, 7.91]], "Sr": [[0.76, 3.14, 7.53], [9.96, 4.44, 4.53], [6.56, 3.84, 4.36], [10.81, 6.91, 8.06], [5.35, 9.86, 9.39], [5.73, 0.08, 5.85], [6.53, 7.08, 6.31], [4.14, 2.55, 11.04], [0.96, 11.08, 9.43], [8.64, 9.64, 2.37], [7.84, 3.11, 1.13], [2.71, 3.43, 4.13], [4.59, 8.03, 2.91]]}}, "density": {"method": "The volume that VASP's r²SCAN+rVV10 gave after the learned potential's quench.", "known_error": "It was 4% from the measured density (root mean square) in 45 oxide glasses and dense films.", "g_per_cm3": 3.36}, "thermal_conductivity": {"method": "Calculated by the harmonic theory of Allen and Feldman, in r²SCAN+rVV10 without spin, by our plane-wave PAW DFT code. That relaxed the cell's atoms again at its volume, to 0.003 eV/Å, and found its force constants by perturbation theory, at 500 eV and Γ. They were interpolated to 4×4×4 wavevectors, with the long-ranged forces of the Born charges. A mode's diffusivity sums its couplings to the others by the heat flux, and we gave that sum's delta function a Gaussian's standard deviation of 1.2 meV, which is four spacings of the lower half of the modes. The modes have Bose–Einstein statistics, and the structure is frozen at every temperature. Anharmonicity, the long free paths of sound waves, any electrons' heat and a film's interfaces are left out.", "known_error": "It usually reads low, and it failed its check on films. For about 55 bulk oxide glasses at room temperature, it gave a median 0.8 of the measured value, and 0.65 to 1.1 for eight in ten. About a quarter of those were measured as diffusivities, which we multiplied by our own heat capacities. For 19 oxide and nitride films the median was 0.8 too, but that range was 0.5 to 1.6, and it predicted the changes between one laboratory's films no better than assuming none. In–Zn and In–Ga–Zn oxides read 0.45 to 0.75, and no oxide of Hf or Zr could be checked. Other temperatures are nearly unchecked, and the cold values can be much lower still, as Si₃N₄'s was at 100 K.", "cautions": ["Some of these results are doubtful; see the notes after them."], "at_300_k_w_per_m_k": 0.679, "along_x_y_and_z_at_300_k_w_per_m_k": [0.632, 0.717, 0.689], "by_temperature_w_per_m_k": {"100 K": 0.409, "150 K": 0.52, "200 K": 0.592, "250 K": 0.642, "300 K": 0.679, "400 K": 0.73, "500 K": 0.762, "600 K": 0.782}, "notes_on_the_results": {"cautions": ["In this cell, some interpolated modes away from Γ are imaginary, and are left out."]}}, "dielectric_response": {"method": "Perturbation theory in r²SCAN+rVV10 by our DFT code, on a shifted 2×2×2 mesh, with the ions' part from the harmonic modes at Γ. One soft mode can dominate that part in a cell.", "known_error": "These weren't themselves checked against measurements. In 356 oxide cells both constants were a median 2% above those of a method in VASP, whose static constant erred by about 25% against measured oxides. That one was 1.6 to 1.8 times too high for five of nine films with much La or Zr, and only 0.4 to 0.6 of the four highest measured constants, those of Nb₂O₅, SrTa₂O₆, LaLuO₃ and a bismuth borate.", "electronic_dielectric_constant": 2.64, "static_dielectric_constant": 8.42, "mean_born_charges_e": {"Ca": 2.33, "O": -1.76, "Si": 3.05, "Sr": 2.44}}, "run_times": ["r²SCAN+rVV10 relaxation, perturbation theory with a field and Allen–Feldman sums in our DFT code (101 atoms): 488 s on 16 vCPUs (AMD EPYC)."]}